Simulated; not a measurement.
{"formula": "Ce2ONSe", "space_group": "P3m1", "property": "relaxed structure and formation energy", "method": {"name": "r²SCAN", "program": "dft", "known_error": "On compounds other than oxides and halides in our tests, it missed measured formation enthalpies by 0.06 eV per atom and volumes by 1.6% on average. Its competing phases and elements may have used any of our builds. Put on one zero, their energies agreed within 0.13 meV per atom in nine of ten, but about one magnetic run in fifty ended in another state."}, "notes": ["A learned potential took the relaxation's first steps, and DFT finished it. No distortion of lower symmetry was looked for, except any that an order of spins or orbitals brings, so the crystal may be unstable against one.", "The hull is built from a list of measured and predicted phases of these elements, in the same method. Most of those were relaxed by a learned potential and then loosely by DFT, which in a few left the potential's cell as it was.", "The states at the Fermi level are averaged over about 0.1 eV.", "A label such as Ce1 counts that element's sites, in the structure's order.", "Our list of phases has no other structure of this formula, so none was compared.", "r²SCAN leaves the 4f electron of trivalent Ce at the Fermi level, which can make an insulator a metal. A partly filled 4f shell has several states in r²SCAN, and a calculation can end in one that is up to 0.1 eV per atom above the lowest.", "r²SCAN can give a metal moments that are too large, or that the real one lacks, and can choose the wrong order.", "The moment on Ce is the spin alone, without the orbital moment, which opposes the spin and is usually larger."], "caution": "Some of these results are doubtful; see the notes after them.", "values": {"formation_energy_eV_per_atom": -2.614, "energy_above_hull_meV_per_atom": 0, "cohesive_energy_eV_per_atom": 6.23, "band_gap_eV": 0.0, "states_at_fermi_level_per_eV_per_atom": 0.99, "unenhanced_sommerfeld_coefficient_mJ_per_K2_per_mol_of_atoms": 2.34, "density_g_per_cm3": 6.74, "volume_Å3_per_atom": 19.17, "magnetic_order": "ferromagnetic", "kind_of_order_is_decided_in_this_method": false, "net_moment_μB_per_formula_unit": 1.0, "dimensions_of_bonding": 3, "is_polar": true, "nearest_neighbours_Å": {"Ce–N": 2.28, "Ce–O": 2.35, "Ce–Se": 3.08}, "neighbours": {"Ce1": "1 O at 2.35 Å, 3 N at 2.37 Å and 3 Se at 3.09 Å", "Ce2": "1 N at 2.28 Å, 3 O at 2.35 Å and 3 Se at 3.08 Å", "O": "4 Ce at 2.35 Å", "N": "4 Ce (1 at 2.28 and 3 at 2.37 Å)", "Se": "6 Ce (3 at 3.08 and 3 at 3.09 Å)"}, "shortest_distances_of_other_pairs_Å": {"Ce–Ce": 3.68}, "lowest_mixture_of_other_formulas": [{"formula": "Ce2N2Se", "space_group": "P-3m1", "share_of_atoms": 0.5, "formation_energy_eV_per_atom": -1.901, "structure_is_from": "the Materials Project"}, {"formula": "Ce2O2Se", "space_group": "P-3m1", "share_of_atoms": 0.5, "formation_energy_eV_per_atom": -3.317, "structure_is_from": "the Materials Project"}], "energy_above_that_mixture_meV_per_atom": -5}, "structure": {"cell": {"a": 3.974, "c": 7.009}, "sites": [["Ce", "1a", 0, 0, 0], ["Ce", "1b", "1/3", "2/3", 0.4104], ["O", "1a", 0, 0, 0.335], ["N", "1b", "1/3", "2/3", 0.0858], ["Se", "1c", "2/3", "1/3", 0.7038]], "relaxed_in": "r²SCAN", "before_relaxation": {"source": "a guess, made by putting other elements into another crystal's structure, and relaxing or resizing it with learned potentials", "space_group": "P3m1", "cell": {"a": 3.965, "c": 7.002}, "sites": [["Ce", "1a", 0, 0, 0], ["Ce", "1b", "1/3", "2/3", 0.413], ["O", "1a", 0, 0, 0.3379], ["N", "1b", "1/3", "2/3", 0.0868], ["Se", "1c", "2/3", "1/3", 0.7054]]}}, "notes_on_the_results": {"notes": ["Through its 1 O, 3 N and 3 Se, Ce1 shares edges with 12 Ce, and corners with 3 Ce. Through its 3 O, 1 N and 3 Se, Ce2 shares edges with 12 Ce, and corners with 3 Ce.", "The formation energy is relative to fcc Ce, O₂ molecules, N₂ molecules and trigonal Se.", "The relaxed crystal is itself among the listed phases, one built by analogy with a form of Ce₂ONS.", "The magnetic order is undecided, since the lowest states are too close to rank with confidence."]}, "run_times": {"relaxation_and_ground_state": ["The learned potential PET-MAD, first guess at the structure, which DFT may not use (5 atoms): 12 s on 4 vCPUs (AMD EPYC).", "r²SCAN single point, 13 runs: from 9 s (5 atoms, 375 k-points, light settings) to 53 s (5 atoms, 1,176 k-points, spin-polarised) on 4 vCPUs (Intel Xeon), summing to 4.8 min.", "r²SCAN single point, 7 runs (spin-polarised): from 7 s (10 atoms, 288 k-points, light settings) to 39 s (20 atoms, 144 k-points, light settings) on 16 vCPUs, summing to 2.6 min.", "r²SCAN relaxation (5 atoms, 450 k-points, spin-polarised, 6 steps): 23 s on 16 vCPUs (Intel Xeon).", "r²SCAN single point, 3 runs (5 atoms, spin-polarised, light settings): from 68 s (375 k-points) to 1.7 min (196 k-points) on 4 vCPUs (Intel Xeon), summing to 4.5 min.", "r²SCAN single point with band energies (5 atoms, 1,176 k-points, bands at 320 k-points, spin-polarised): 11 s on 16 vCPUs (AMD EPYC).", "r²SCAN single point with band energies (5 atoms, 1,176 k-points, bands at 31 k-points, spin-polarised): 41 s on 4 vCPUs (Intel Xeon).", "Together these used 91 vCPU-minutes."]}}